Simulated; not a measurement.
{"formula": "C16H22N8O", "space_group": "C2", "property": "electric field gradients and quadrupole couplings", "method": {"name": "r²SCAN+rVV10", "program": "dft", "known_error": "In our tests on 74 crystals, 83 quadrupole couplings of various elements lay typically 10% from the measured ones, and within 25% four times in five, though small ones can be far off."}, "notes": ["The gradients are for atoms at rest. Vzz is the tensor's principal value of largest size. A coupling is the size of eQVzz/h, for the isotope's tabulated quadrupole moment Q (Stone, IAEA, INDC(NDS)-0833, 2021). A site's number counts its element's sites in the structure's order.", "Our tests had no ²H, and no ¹⁴N in a molecule. Where water or a CH₃, NH₃ or NH₄ group turns, a measured coupling is an average, and can be far smaller.", "The remaining notes are on the crystal's structure and ground state.", "In a crystal of molecules, the gap in r²SCAN+rVV10 was typically 35 to 45% narrower than by G₀W₀ in our tests."], "caution": "Some of these results are doubtful; see the notes after them.", "values": {"sites": {"C1": {"Vzz_1e21_V_per_m2": 0.77, "asymmetry": 0.45}, "C2": {"Vzz_1e21_V_per_m2": 0.83, "asymmetry": 0.22}, "C3": {"Vzz_1e21_V_per_m2": -2.85, "asymmetry": 0.49}, "C4": {"Vzz_1e21_V_per_m2": 2.42, "asymmetry": 0.77}, "C5": {"Vzz_1e21_V_per_m2": 3.15, "asymmetry": 0.52}, "C6": {"Vzz_1e21_V_per_m2": -0.63, "asymmetry": 0.35}, "C7": {"Vzz_1e21_V_per_m2": -2.55, "asymmetry": 0.33}, "C8": {"Vzz_1e21_V_per_m2": 0.46, "asymmetry": 0.96}, "H1": {"Vzz_1e21_V_per_m2": 3.09, "asymmetry": 0.16, "isotope": "2H", "quadrupole_coupling_size_MHz": 0.213, "highest_NQR_line_MHz": 0.169}, "H2": {"Vzz_1e21_V_per_m2": 2.98, "asymmetry": 0.18, "isotope": "2H", "quadrupole_coupling_size_MHz": 0.206, "highest_NQR_line_MHz": 0.164}, "H3": {"Vzz_1e21_V_per_m2": 2.73, "asymmetry": 0.13, "isotope": "2H", "quadrupole_coupling_size_MHz": 0.189, "highest_NQR_line_MHz": 0.148}, "H4": {"Vzz_1e21_V_per_m2": 2.8, "asymmetry": 0.03, "isotope": "2H", "quadrupole_coupling_size_MHz": 0.193, "highest_NQR_line_MHz": 0.147}, "H5": {"Vzz_1e21_V_per_m2": 2.76, "asymmetry": 0.02, "isotope": "2H", "quadrupole_coupling_size_MHz": 0.191, "highest_NQR_line_MHz": 0.144}, "H6": {"Vzz_1e21_V_per_m2": 2.79, "asymmetry": 0.03, "isotope": "2H", "quadrupole_coupling_size_MHz": 0.193, "highest_NQR_line_MHz": 0.146}, "H7": {"Vzz_1e21_V_per_m2": 2.79, "asymmetry": 0.03, "isotope": "2H", "quadrupole_coupling_size_MHz": 0.193, "highest_NQR_line_MHz": 0.146}, "H8": {"Vzz_1e21_V_per_m2": 2.8, "asymmetry": 0.04, "isotope": "2H", "quadrupole_coupling_size_MHz": 0.193, "highest_NQR_line_MHz": 0.147}, "H9": {"Vzz_1e21_V_per_m2": 2.82, "asymmetry": 0.03, "isotope": "2H", "quadrupole_coupling_size_MHz": 0.195, "highest_NQR_line_MHz": 0.148}, "H10": {"Vzz_1e21_V_per_m2": 3.02, "asymmetry": 0.09, "isotope": "2H", "quadrupole_coupling_size_MHz": 0.209, "highest_NQR_line_MHz": 0.161}, "H11": {"Vzz_1e21_V_per_m2": 2.92, "asymmetry": 0.11, "isotope": "2H", "quadrupole_coupling_size_MHz": 0.202, "highest_NQR_line_MHz": 0.157}, "O": {"Vzz_1e21_V_per_m2": -11.3, "asymmetry": 0.81, "isotope": "17O", "quadrupole_coupling_size_MHz": 6.98, "highest_NQR_line_MHz": 1.9}, "N1": {"Vzz_1e21_V_per_m2": -6.62, "asymmetry": 0.53, "Vzz_axis": "at 87° to the line to its nearest atom, an H", "isotope": "14N", "quadrupole_coupling_size_MHz": 3.27, "highest_NQR_line_MHz": 2.88}, "N2": {"Vzz_1e21_V_per_m2": 9.34, "asymmetry": 0.47, "Vzz_axis": "at 57° to its shortest bond (to C)", "isotope": "14N", "quadrupole_coupling_size_MHz": 4.62, "highest_NQR_line_MHz": 4.0}, "N3": {"Vzz_1e21_V_per_m2": -6.22, "asymmetry": 0.65, "Vzz_axis": "at 56° to its shortest bond (to C)", "isotope": "14N", "quadrupole_coupling_size_MHz": 3.08, "highest_NQR_line_MHz": 2.81}, "N4": {"Vzz_1e21_V_per_m2": -6.18, "asymmetry": 0.55, "Vzz_axis": "at 90° to its shortest bond (to N)", "isotope": "14N", "quadrupole_coupling_size_MHz": 3.05, "highest_NQR_line_MHz": 2.71}}}, "structure": {"cell": {"a": 16.031, "b": 7.576, "c": 7.992, "beta": 118.37}, "sites": [["C", "4c", 0.0947, 0, 0.7516], ["C", "4c", 0.1253, 0.7228, 0.2393], ["C", "4c", 0.1561, 0.5115, 0.8335], ["C", "4c", 0.1705, 0.6738, 0.4439], ["C", "4c", 0.176, 0.0305, 0.946], ["C", "4c", 0.2322, 0.4858, 0.0151], ["C", "4c", 0.2279, 0.1211, 0.2525], ["C", "4c", 0.2336, 0.1858, 0.4208], ["H", "4c", 0.0131, 0.5235, 0.65], ["H", "4c", 0.0441, 0.4212, 0.8664], ["H", "4c", 0.0551, 0.2114, 0.0348], ["H", "4c", 0.0426, 0.1059, 0.7131], ["H", "4c", 0.0589, 0.8759, 0.7483], ["H", "4c", 0.0795, 0.6167, 0.1509], ["H", "4c", 0.082, 0.8416, 0.2107], ["H", "4c", 0.1186, 0.99, 0.6449], ["H", "4c", 0.1789, 0.7489, 0.1955], ["H", "4c", 0.1757, 0.2346, 0.4407], ["H", "4c", 0.2184, 0.4355, 0.1261], ["O", "2a", 0, 0.292, 0], ["N", "4c", 0.0653, 0.4793, 0.7775], ["N", "4c", 0.1171, 0.6082, 0.5176], ["N", "4c", 0.1556, 0.0989, 0.0766], ["N", "4c", 0.1798, 0.5771, 0.7025]], "relaxed_in": "r²SCAN+rVV10", "starting_structure": "a measured one from the Crystallography Open Database"}, "ground_state": {"method": "r²SCAN+rVV10", "program": "dft", "energy_above_hull_meV_per_atom": 156, "magnetic_order": "none"}, "notes_on_the_results": {"notes": ["By Löwdin's projections, N1's p orbital along the axis of Vzz holds 1.64 electrons, and the two across it 1.30 each on average; N2's p orbital along the axis of Vzz holds 0.97 electrons, and the two across it 1.44 each on average; N3's p orbital along the axis of Vzz holds 1.54 electrons, and the two across it 1.22 each on average. These counts move charge from anions to cations, so they compare only between sites with like neighbours, and to about 0.03 electron. In our tests such counts followed large changes of a gradient, but not always those of about 10%.", "Where the asymmetry is near 1, Vzz's sign and axis say little.", "The remaining notes are on the crystal's structure and ground state.", "Its volume ends 6% smaller than in the measured structure from which it began. The calculation leaves out thermal and zero-point expansion."]}, "run_times": {"this_property": ["r²SCAN+rVV10 single point with electric field gradients (47 atoms, 96 k-points): 29 s on 16 vCPUs (AMD EPYC).", "r²SCAN+rVV10 single point (47 atoms, 96 k-points): 34 s on 16 vCPUs (AMD EPYC).", "Together these used 17 vCPU-minutes."]}}